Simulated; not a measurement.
{"formula": "Rb2TbYO4", "space_group": "P-3m1", "property": "doping limits", "method": {"name": "r²SCAN supercells of the charged native defects, at one k-point, corrected for their size, and set against HSE06's band edges", "program": "VASP 6.6.1, with our DFT code for the band edges and the permittivity, and pydefect 0.10.1 for the correction", "known_error": "Where two crystals' limits differed by 0.75 eV or more, the one with the lower value had reached the higher measured carrier density in 26 of 26 p-type pairs, mostly against three oxides, and 36 of 47 n-type ones, and in wide gaps the limits can be too hopeful by 0.7 eV or more."}, "notes": ["The limits are from vacancies of Rb, Tb, Y and O; interstitial Rb, Tb, Y and O; the antisites O on Rb, O on Tb, O on Y, Rb on O, Tb on O, Tb on Rb, Y on O, Y on Rb, Rb on Tb and Rb on Y. Net charges are in brackets, with any spin. With its electrons paired, each is taken at its usual charges, or, if it has none, at growing charges of both signs, up to one that is too great for it, and beyond 4 only as far as its ions' full charges lead. Unpaired electrons are tried where one of those states has a level for them. A listed state needn't be the defect's stable one anywhere in the gap, and at a high charge may include carriers that the host traps beside it. The supercell has 72 atoms, and its images lie 10.5 Å apart. There, at one mean-value k-point, away from Γ, VASP relaxed 132 defect structures with PBEsol, and then, with r²SCAN, each defect's best at each charge that it held. A relaxation stops, often at its first step in the second functional, once it is predicted to gain under 4 meV more in the first or 8 meV in the second, and that gain is counted. One that runs out of steps may have up to 50 meV left. The size correction (after Kumagai and Oba) uses a static permittivity of 9.9 to 15.9 by axis.", "A limit is the Fermi level at which the first of these native defects costs nothing, and says nothing of whether a dopant dissolves or is shallow.", "The remaining notes are on the crystal's structure and ground state.", "Tb is calculated as trivalent, with its 4f electrons held in the core, so their moment and levels are left out. Its PAW file is pslibrary's, regenerated with an added f projector that was set by agreement with VASP.", "Tb's filled 4f level can really lie above the anions' bands, and narrow the gap greatly.", "The gap in r²SCAN is usually too narrow, unless a real 4f level lies inside it."], "caution": "Some of these results are doubtful; see the notes after them.", "structure": {"cell": {"a": 3.489, "c": 13.017}, "sites": [["Rb", "2d", "1/3", "2/3", 0.2505], ["Tb", "1a", 0, 0, 0], ["Y", "1b", 0, 0, 0.5], ["O", "2d", "1/3", "2/3", 0.5877], ["O", "2d", "1/3", "2/3", 0.9112]], "relaxed_in": "r²SCAN", "starting_structure": "a calculated one from the Open Quantum Materials Database"}, "values": {"host_band_gap_eV": 5.31, "p_type_limit_above_valence_band_eV": 0.37, "n_type_limit_below_conduction_band_eV": 1.32, "growth_for_these_limits": "the best for each doping", "are_only_lower_bounds": true}, "ground_state": {"method": "r²SCAN", "program": "our DFT code", "energy_above_hull_meV_per_atom": 0, "magnetic_order_without_4f_moments": "none"}, "notes_on_the_results": {"notes": ["Aligned by the mean electrostatic potential, HSE06's valence-band top lies 0.73 eV below r²SCAN's, and its conduction-band bottom 0.26 eV above r²SCAN's, whose gap is 4.32 eV with the supercell's settings. The 4f electrons of Tb are held in the core, so any band edge, level or trapping that they would bring is left out. The chemical potentials are bounded by the crystal's competing phases, calculated in our DFT code with r²SCAN at 0 K, and by O₂ at 1000 K and 1 bar, with free energies from CODATA and the NIST-JANAF tables. Any lower form of its own formula is ignored.", "p-type limit: 0.37 eV, counted from the valence-band top into the gap. With the Fermi level there, the O vacancy (2+) costs nothing. This is in the growth that favours p-type doping most, with chemical potentials, counted from the elements at 0 K, of −1.15 eV for Rb, −8.45 eV for Tb, −8.48 eV for Y and −1.10 eV for O, in equilibrium with O₂ gas at 1000 K and 1 bar, solid RbTbO₂ (structure by analogy) and solid Rb₂O₂ from the Materials Project.", "In that growth, with the Fermi level at the valence-band top, the formation energies, in the order in which the donors would pin it, are −0.75 eV for the O vacancy (2+), −0.25 eV for Tb on Rb (2+), −0.15 eV for Y on Rb (2+), 1.17 eV for Rb on O (3+), 2.91 eV for interstitial Tb (3+), 2.95 eV for interstitial Y (3+), 5.96 eV for Tb on O (4+, spin 1/2), 7.97 eV for Tb on O (5+), 8.07 eV for Y on O (5+), 6.47 eV for Y on O (4+, spin 1/2), 1.74 eV for the O vacancy (+, spin 1/2), 4.84 eV for Rb on O (2+, spin 1/2), 8.75 eV for Tb on O (3+), 8.79 eV for Y on O (3+), 6.19 eV for interstitial Tb (2+, spin 1/2), 3.20 eV for interstitial Rb (+), 7.00 eV for interstitial Y (2+, spin 1/2), 4.17 eV for Y on Rb (+, spin 1/2), 4.86 eV for O on Tb (+, spin 1), 4.87 eV for O on Y (+, spin 1), 11.57 eV for Tb on O (2+, spin 1/2), 11.60 eV for Y on O (2+, spin 1/2), 8.86 eV for Rb on O (+), 16.39 eV for Y on O (+, spin 1) and 16.41 eV for Tb on O (+, spin 1). Where a defect costs more at a greater charge, by these energies it never takes that charge with the Fermi level in the gap. Around the O vacancy (2+), its 3 nearest Y (at first 2.32 Å away) move about 0.25 Å outwards.", "n-type limit: 1.32 eV, counted from the conduction-band bottom into the gap. With the Fermi level there, the Rb vacancy (−) costs nothing. This is in the growth that favours n-type doping most, with chemical potentials, counted from the elements at 0 K, of 0.00 eV for Rb, −3.28 eV for Tb, −3.28 eV for Y and −4.27 eV for O, in equilibrium with elemental Rb, solid RbYO₂ from the Materials Project and solid Tb₁₁Y₅O₂₄ (structure by analogy).", "In that growth, with the Fermi level at the conduction-band bottom, the formation energies, in the order in which the acceptors would pin it, are −1.32 eV for the Rb vacancy (−), −0.83 eV for the Tb vacancy (3−), −0.50 eV for Rb on Tb (2−), −0.42 eV for Rb on Y (2−), −0.61 eV for the Y vacancy (3−), −0.34 eV for O on Rb (3−), 2.17 eV for O on Y (5−), 0.90 eV for interstitial O (2−), 2.49 eV for O on Tb (5−), 1.38 eV for O on Rb (2−, spin 1/2), 3.41 eV for O on Tb (4−, spin 1/2), 3.43 eV for O on Y (4−, spin 1/2), 2.47 eV for the Tb vacancy (2−, spin 1/2), 3.72 eV for O on Tb (3−), 2.57 eV for the Y vacancy (2−, spin 1/2), 3.96 eV for O on Y (3−), 3.11 eV for Rb on Tb (−, spin 1/2), 3.17 eV for interstitial O (−, spin 1/2), 3.17 eV for Rb on Y (−, spin 1/2), 3.25 eV for O on Rb (−), 6.63 eV for O on Tb (2−, spin 1/2), 6.82 eV for O on Y (2−, spin 1/2), 12.92 eV for Tb on O (3−), 13.21 eV for Y on O (3−), 12.21 eV for Y on O (2−, spin 1/2), 12.26 eV for Tb on O (2−, spin 1/2), 10.14 eV for Rb on O (−), 10.17 eV for O on Y (−, spin 1), 10.31 eV for O on Tb (−), 12.28 eV for Y on O (−, spin 2) and 12.39 eV for Tb on O (−, spin 2). Where a defect costs more at a greater charge, by these energies it never takes that charge with the Fermi level in the gap. Around the Rb vacancy (−), its 6 nearest O (at first 2.91 Å away) move about 0.1 Å outwards, and its 6 nearest Rb (at first 3.49 Å away) move about 0.1 Å inwards.", "HSE06 often falls short in a gap this wide. DD-RSH-CAM, a hybrid whose exact exchange follows the crystal's screening in r²SCAN, puts the band edges 6.9 eV apart, by our DFT code and without spin–orbit coupling. In oxides that is often 0.5 eV or more too wide. With its edges in place of HSE06's, the same defects would give a p-type limit of 1.49 eV and an n-type limit of 1.81 eV. In our tests on four oxides and nitrides, published n-type limits lay within about 0.2 eV of DD-RSH-CAM's, and three p-type ones between the two hybrids'.", "O on Rb (+), O on Tb (3+), O on Tb (2+), O on Y (3+), O on Y (2+) and Tb on Rb (3+) are left out, since each doesn't hold that charge here, and takes electrons from the valence band or from distant atoms. Rb on O (3−) and Rb on O (2−) are left out, since each doesn't hold that charge here, and gives electrons to the conduction band or to distant atoms. Whether a defect holds a charge was tested only in PBEsol or r²SCAN, so a state that is left out might be held with the Fermi level between r²SCAN's band edge and HSE06's. The p-type limit lies beyond r²SCAN's own band edge, so such a state could pin the Fermi level sooner. One of the runs for O on Y (3−) gave no usable energy, so a cheaper form may have been missed. A hole or an electron in a wide orbital that is made of a band's own states is taken to move with that band's edge from r²SCAN to HSE06. The formation energies above include that change, which is 0.52 eV for Rb on O (−).", "A self-trapped hole in the perfect crystal, which isn't counted here, costs nothing with the Fermi level 0.50 eV above the valence-band top, so by this method it pins the Fermi level there first."]}, "run_times": {"this_property": ["Our DFT code, r²SCAN single point (8 atoms, 98 k-points): 7 s on 4 vCPUs (Intel Xeon).", "Our DFT code, HSE06 single point with band energies (8 atoms, 54 k-points, bands at 2 k-points): 17 s on 16 vCPUs (AMD EPYC).", "Our DFT code, r²SCAN single point with band energies (8 atoms, 225 k-points, bands at 4 k-points): 11 s on 4 vCPUs (Intel Xeon).", "Our DFT code, r²SCAN DFPT Γ-point phonons, permittivity and Born charges with their ground state (8 atoms, 98 k-points, 128-point k-mesh for the field's response in a reduced basis, 576-point k-mesh for the sum of the electric susceptibility): 57 s on 16 vCPUs (AMD EPYC).", "pydefect, finite-size charge corrections, 196 runs: 2 to 4 s each on 4 vCPUs, summing to 7.8 min.", "Our DFT code, r²SCAN DFPT permittivity and Born charges with their ground state (8 atoms, 98 k-points, 128-point k-mesh for the field's response in a reduced basis, 576-point k-mesh for the sum of the electric susceptibility): 2.3 min on 4 vCPUs (Intel Xeon).", "Our DFT code, RPA@r²SCAN dielectric matrix at one q-point with its ground state (8 atoms, 9 k-points, 1,232 empty bands, 150 eV screening cutoff): 8 s on 16 vCPUs (AMD EPYC).", "Our DFT code, DD-RSH-CAM single point (8 atoms, 54 k-points): 22 s on 16 vCPUs (Intel Xeon).", "Our DFT code, DD-RSH-CAM's screened stand-in single point with band energies (8 atoms, 54 k-points, bands at 2 k-points): 42 s on 16 vCPUs (Intel Xeon).", "Its runs, timed or not, include those on the perfect crystal, and any on an element, but not those behind its hull of competing phases."]}}